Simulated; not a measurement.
{"formula": "C11H15NO5", "space_group": "P-1", "property": "band gap", "method": {"name": "HSE06, without phonons or spin–orbit coupling, but for the values that name the coupling", "program": "dft", "known_error": ""}, "notes": ["Coordinates of k are in the reciprocal axes of the conventional cell."], "values": {"band_gap_eV": 3.42, "gap_type": "direct", "valence_top_at": "zone-boundary point k = (0, 0, 0.5)", "conduction_bottom_at": "zone-boundary point k = (0, 0, 0.5)", "least_direct_gap_eV": 3.42, "band_gap_with_spin_orbit_eV": 3.42}, "structure": {"cell": {"a": 6.116, "b": 7.098, "c": 13.371, "alpha": 77.8, "beta": 77.42, "gamma": 82.24}, "sites": [["C", "2i", 0.0485, 0.1726, 0.0909], ["C", "2i", 0.0455, 0.2784, 0.4088], ["C", "2i", 0.1397, 0.0283, 0.172], ["C", "2i", 0.1626, 0.2064, 0.9922], ["C", "2i", 0.1597, 0.6521, 0.0687], ["C", "2i", 0.1778, 0.674, 0.627], ["C", "2i", 0.2775, 0.4707, 0.6142], ["C", "2i", 0.2672, 0.6704, 0.7968], ["C", "2i", 0.2823, 0.6837, 0.9729], ["C", "2i", 0.3371, 0.8276, 0.5731], ["C", "2i", 0.4675, 0.8837, 0.2317], ["H", "2i", 0.019, 0.2788, 0.4922], ["H", "2i", 0.1194, 0.1351, 0.3952], ["H", "2i", 0.1631, 0.3843, 0.3662], ["H", "2i", 0.169, 0.3636, 0.664], ["H", "2i", 0.2262, 0.5999, 0.1391], ["H", "2i", 0.2602, 0.9696, 0.5879], ["H", "2i", 0.2912, 0.4576, 0.5331], ["H", "2i", 0.3316, 0.142, 0.9684], ["H", "2i", 0.3715, 0.8311, 0.4892], ["H", "2i", 0.3845, 0.9042, 0.31], ["H", "2i", 0.3573, 0.0868, 0.7837], ["H", "2i", 0.4444, 0.4414, 0.6331], ["H", "2i", 0.4542, 0.7364, 0.2233], ["H", "2i", 0.4636, 0.6618, 0.9565], ["H", "2i", 0.4963, 0.7962, 0.5998], ["O", "2i", 0.0265, 0.9277, 0.2441], ["O", "2i", 0.0738, 0.3141, 0.9114], ["O", "2i", 0.1124, 0.6844, 0.739], ["O", "2i", 0.3645, 0.0216, 0.1558], ["O", "2i", 0.4617, 0.6007, 0.779], ["N", "2i", 0.1773, 0.7465, 0.8858]], "relaxed_in": "r²SCAN+rVV10", "starting_structure": "a measured one from the Crystallography Open Database"}, "ground_state": {"method": "r²SCAN+rVV10", "program": "dft", "energy_above_hull_meV_per_atom": 234, "band_gap_eV": 2.47, "magnetic_order": "none"}, "notes_on_the_results": {"notes": ["Spin–orbit coupling doesn't change the gap in r²SCAN on this structure, and so is taken not to change HSE06's.", "The remaining notes are on the crystal's structure and ground state.", "Its volume ends 5% smaller than in the measured structure from which it began. The calculation leaves out thermal and zero-point expansion."]}, "run_times": {"this_property": ["HSE06 single point with band energies (64 atoms, 24 k-points, bands at 7 k-points): 60 s on 32 vCPUs (Intel Xeon).", "r²SCAN single point, 2 runs (64 atoms): 11 s (24 k-points) and 18 s (90 k-points) on 16 vCPUs.", "r²SCAN single point with band energies, 2 runs (64 atoms, 24 k-points): 16 s (bands at 70 k-points) and 48 s (bands at 110 k-points) on 16 vCPUs.", "r²SCAN+SOC single point with band energies (64 atoms, 24 k-points, with a search for the band edges over many further k-points): 47 s on 16 vCPUs (Intel Xeon).", "Together these used 69 vCPU-minutes.", "Of these, the runs added for a study of the band edges with spin–orbit coupling (methods run: r²SCAN, r²SCAN+SOC) used 37 vCPU-minutes.", "A calculation may also rest on runs that weren't added for it."]}}